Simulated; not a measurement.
{"formula": "LaNi2Sn2", "space_group": "P4/nmm", "property": "relaxed structure and formation energy", "method": {"name": "r²SCAN", "program": "dft", "known_error": "On alloys and other crystals with few anions or none in our tests, it missed measured formation enthalpies by 0.05 eV per atom and volumes by 1.5% on average. Its competing phases and elements may have used one too. Put on one zero, their energies agreed within 0.13 meV per atom in nine of ten, but about one magnetic run in fifty ended in another state."}, "notes": ["A learned potential took the relaxation's first steps, and DFT finished it. No distortion of lower symmetry was looked for, except any that an order of spins or orbitals brings, so the crystal may be unstable against one.", "The values with spin–orbit coupling rest on a further run, with no atom moved. All the others leave it out.", "The hull is built from a list of measured and predicted phases of these elements, in the same method. Most of those were relaxed by a learned potential and then loosely by DFT, which in a few left the potential's cell as it was.", "In our tests the cohesive energies of 22 transition metals missed by 0.4 eV per atom on average, and a compound carries its elements' errors in proportion.", "The states at the Fermi level are averaged over about 0.1 eV.", "A label such as Ni1 counts that element's sites, in the structure's order.", "The formation energy is relative to double hcp La, ferromagnetic fcc Ni and grey Sn.", "r²SCAN puts grey tin, the reference for Sn, about 0.1 eV per atom too far below white tin, the metal (against the real difference in Mehl et al., arXiv:2010.07168). So a metal's formation energy can be about 0.1 eV too high for each Sn atom, as our fit to measured intermetallics also finds, with a wide scatter. That changes its energy above the hull only where elemental Sn is a competing phase."], "caution": "Some of these results are doubtful; see the notes after them.", "structure": {"origin_choice": 2, "cell": {"a": 4.469, "c": 10.17}, "sites": [["La", "2c", 0.25, 0.25, 0.2396], ["Ni", "2a", 0.75, 0.25, 0], ["Ni", "2c", 0.25, 0.25, 0.6266], ["Sn", "2b", 0.75, 0.25, 0.5], ["Sn", "2c", 0.25, 0.25, 0.8767]], "relaxed_in": "r²SCAN", "before_relaxation": {"source": "a calculated one from the Materials Project", "space_group": "P4/nmm", "origin_choice": 2, "cell": {"a": 4.453, "c": 10.246}, "sites": [["La", "2c", 0.25, 0.25, 0.2409], ["Ni", "2a", 0.75, 0.25, 0], ["Ni", "2c", 0.25, 0.25, 0.6283], ["Sn", "2b", 0.75, 0.25, 0.5], ["Sn", "2c", 0.25, 0.25, 0.8765]]}}, "values": {"formation_energy_eV_per_atom": -0.574, "energy_above_hull_meV_per_atom": 0, "cohesive_energy_eV_per_atom": 4.53, "band_gap_eV": 0.0, "states_at_fermi_level_per_eV_per_atom": 0.63, "unenhanced_sommerfeld_coefficient_mJ_per_K2_per_mol_of_atoms": 1.49, "density_g_per_cm3": 8.07, "volume_Å3_per_atom": 20.31, "magnetic_order": "none", "formation_energy_with_spin_orbit_eV_per_atom": -0.575, "band_gap_with_spin_orbit_eV": 0.0, "states_at_fermi_level_with_spin_orbit_per_eV_per_atom": 0.63, "dimensions_of_bonding": 3, "is_polar": false, "nearest_neighbours_Å": {"Ni–Sn": 2.54, "La–Ni": 3.31}, "neighbours": {"La": "8 Ni (4 at 3.31 and 4 at 3.44 Å) and 8 Sn (4 at 3.37 and 4 at 3.46 Å) [1 more Sn at 3.69 Å]", "Ni1": "4 Sn at 2.56 Å, 4 Ni at 3.16 Å and 4 La at 3.31 Å", "Ni2": "5 Sn (1 at 2.54 and 4 at 2.58 Å) and 4 La at 3.44 Å", "Sn1": "4 Ni at 2.58 Å, 4 Sn at 3.16 Å and 4 La at 3.46 Å [distorted cuboctahedron]", "Sn2": "5 Ni (1 at 2.54 and 4 at 2.56 Å) and 4 La at 3.37 Å [1 more La at 3.69 Å]"}, "lowest_mixture_of_other_formulas": [{"formula": "LaNiSn2", "space_group": "Cmcm", "share_of_atoms": 0.533, "formation_energy_eV_per_atom": -0.698, "structure_is_from": "the Materials Project"}, {"formula": "LaNi4Sn2", "space_group": "I4/mcm", "share_of_atoms": 0.467, "formation_energy_eV_per_atom": -0.404, "structure_is_from": "the Materials Project"}], "energy_above_that_mixture_meV_per_atom": -14}, "notes_on_the_results": {"notes": ["Another structure of this formula, one from OQMD in space group P2_1/m, lies 3 meV per atom below the crystal, which counts as a tie, and has nearly the same volume.", "The relaxed crystal is itself among the listed phases, one from the Materials Project, and the Materials Project or the COD lists a sample in its space group.", "No lower state came from starting with parallel or opposed spins."]}, "run_times": {"relaxation_and_ground_state": ["r²SCAN single point, 9 runs (10 atoms): from 8 s (196 k-points, light settings) to 20 s (192 k-points, spin-polarised, light settings) on 4 vCPUs (AMD EPYC), summing to 2.1 min.", "r²SCAN single point, 3 runs (20 atoms, spin-polarised, light settings): from 19 s (98 k-points) to 28 s (96 k-points) on 16 vCPUs (AMD EPYC), summing to 67 s.", "r²SCAN relaxation (10 atoms, 196 k-points, 4 steps): 9 s on 16 vCPUs (AMD EPYC).", "r²SCAN single point with band energies (10 atoms, 256 k-points, bands at 115 k-points): 10 s on 16 vCPUs (AMD EPYC).", "r²SCAN single point with density of states (10 atoms, 147 k-points, 1,176-point k-mesh for the density of states): 9 s on 16 vCPUs (AMD EPYC).", "r²SCAN+SOC single point with density of states (10 atoms, 147 k-points, 1,176-point k-mesh for the density of states): 30 s on 16 vCPUs (AMD EPYC).", "Together these used 42 vCPU-minutes."]}}